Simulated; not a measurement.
{"formula": "Sr3PtIn3Ge2", "space_group": "P-62m", "property": "relaxed structure and formation energy", "method": {"name": "r²SCAN", "program": "dft", "known_error": "On alloys and other crystals with few anions or none in our tests, it missed measured formation enthalpies by 0.05 eV per atom and volumes by 1.5% on average. Its competing phases and elements may have used any of our builds. Put on one zero, their energies agreed within 0.13 meV per atom in nine of ten, but about one magnetic run in fifty ended in another state."}, "notes": ["A learned potential took the relaxation's first steps, and DFT finished it. No distortion of lower symmetry was looked for, except any that an order of spins or orbitals brings, so the crystal may be unstable against one.", "The values with spin–orbit coupling rest on a further run, with no atom moved. All the others leave it out.", "The hull is built from a list of measured and predicted phases of these elements, in the same method. Most of those were relaxed by a learned potential and then loosely by DFT, which in a few left the potential's cell as it was.", "In our tests the cohesive energies of 22 transition metals missed by 0.4 eV per atom on average, and a compound carries its elements' errors in proportion.", "The states at the Fermi level are averaged over about 0.1 eV.", "The formation energy is relative to fcc Sr (ferromagnetic in r²SCAN, unlike the real metal; the moments lower that metal by about 8 meV per Sr atom), fcc Pt, tetragonal In and diamond Ge.", "Our list of phases has no other structure of this formula, so none was compared."], "structure": {"cell": {"a": 7.558, "c": 4.606}, "sites": [["Sr", "3f", 0.4166, 0, 0], ["Pt", "1a", 0, 0, 0], ["In", "3g", 0.7621, 0, 0.5], ["Ge", "2d", "1/3", "2/3", 0.5]], "relaxed_in": "r²SCAN", "before_relaxation": {"source": "a calculated one from the Alexandria database", "space_group": "P-62m", "cell": {"a": 7.585, "c": 4.671}, "sites": [["Sr", "3f", 0.4159, 0, 0], ["Pt", "1a", 0, 0, 0], ["In", "3g", 0.762, 0, 0.5], ["Ge", "2d", "1/3", "2/3", 0.5]]}}, "values": {"formation_energy_eV_per_atom": -0.713, "energy_above_hull_meV_per_atom": 39, "cohesive_energy_eV_per_atom": 3.6, "band_gap_eV": 0.0, "states_at_fermi_level_per_eV_per_atom": 0.34, "unenhanced_sommerfeld_coefficient_mJ_per_K2_per_mol_of_atoms": 0.8, "density_g_per_cm3": 6.91, "volume_Å3_per_atom": 25.32, "magnetic_order": "none", "formation_energy_with_spin_orbit_eV_per_atom": -0.709, "band_gap_with_spin_orbit_eV": 0.0, "states_at_fermi_level_with_spin_orbit_per_eV_per_atom": 0.35, "dimensions_of_bonding": 3, "is_polar": false, "nearest_neighbours_Å": {"Pt–In": 2.92, "In–Ge": 2.95, "Sr–Pt": 3.15}, "neighbours": {"Sr": "1 Pt at 3.15 Å, 4 Ge at 3.23 Å, 6 In (2 at 3.48 and 4 at 3.58 Å) and 4 Sr at 3.93 Å", "Pt": "6 In at 2.92 Å and 3 Sr at 3.15 Å", "In": "2 Pt at 2.92 Å, 2 Ge at 2.95 Å, 2 In at 3.11 Å and 6 Sr (2 at 3.48 and 4 at 3.58 Å)", "Ge": "3 In at 2.95 Å and 6 Sr at 3.23 Å"}, "lowest_mixture_of_other_formulas": [{"formula": "SrIn2", "space_group": "P6_3/mmc", "share_of_atoms": 0.5, "formation_energy_eV_per_atom": -0.621, "structure_is_from": "the Materials Project"}, {"formula": "Sr2PtGe3", "space_group": "Fmmm", "share_of_atoms": 0.333, "formation_energy_eV_per_atom": -0.827, "structure_is_from": "Alexandria"}, {"formula": "SrPtGe", "space_group": "P2_13", "share_of_atoms": 0.167, "formation_energy_eV_per_atom": -0.996, "structure_is_from": "the Materials Project"}], "energy_above_that_mixture_meV_per_atom": 39}, "notes_on_the_results": {"notes": ["No moments survive from a start with parallel spins."]}, "run_times": {"relaxation_and_ground_state": ["The learned potential PET-MAD, first guess at the structure, which DFT may not use (9 atoms): 17 s on 4 vCPUs (AMD EPYC).", "r²SCAN single point, 4 runs (9 atoms): from 11 s (200 k-points, light settings) to 23 s (539 k-points) on 4 vCPUs (AMD EPYC), summing to 69 s.", "r²SCAN relaxation (9 atoms, 200 k-points, 4 steps): 24 s on 4 vCPUs (AMD EPYC).", "r²SCAN single point with band energies (9 atoms, 243 k-points, bands at 108 k-points): 14 s on 16 vCPUs (AMD EPYC).", "r²SCAN single point with density of states (9 atoms, 112 k-points, 896-point k-mesh for the density of states): 24 s on 4 vCPUs (AMD EPYC).", "r²SCAN+SOC single point with density of states (9 atoms, 112 k-points, 896-point k-mesh for the density of states): 26 s on 16 vCPUs (AMD EPYC).", "Together these used 20 vCPU-minutes."]}}